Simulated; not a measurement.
{"formula": "C7H8N2O3S", "space_group": "P-1", "property": "band gap", "method": {"name": "HSE06, without phonons or spin–orbit coupling, but for the values that name the coupling", "program": "dft", "known_error": "In our tests on crystals of molecules or rare-gas atoms, HSE06's gap was 2 to 4.6 eV narrower than our G₀W₀'s and 3.8 narrower than one measured band gap, though 0.3 above one edge of absorption."}, "notes": ["HSE06's band edges were sought on its k-mesh, at points where the ground state's bands lie at or near their edges, and where its own levels pointed to a narrower gap. So a place that symmetry doesn't fix is usually taken from those bands, and is only rough.", "Coordinates of k are in the reciprocal axes of the conventional cell."], "values": {"band_gap_eV": 4.52, "gap_type": "indirect", "valence_top_at": "near k = (−0.33, 0.33, 0.33)", "conduction_bottom_at": "near k = (−0.01, 0.21, 0.14)", "least_direct_gap_eV": 4.56, "least_direct_gap_at": "zone-boundary point k = (0, 0.5, 0)", "band_gap_with_spin_orbit_eV": 4.52}, "structure": {"cell": {"a": 7.041, "b": 8.142, "c": 8.085, "alpha": 117.26, "beta": 92.41, "gamma": 103.19}, "sites": [["C", "2i", 0.1264, 0.408, 0.1823], ["C", "2i", 0.1518, 0.6055, 0.2586], ["C", "2i", 0.1779, 0.3444, 0.3047], ["C", "2i", 0.2233, 0.7315, 0.4498], ["C", "2i", 0.2503, 0.4677, 0.4955], ["C", "2i", 0.2724, 0.6629, 0.5706], ["C", "2i", 0.2928, 0.3595, 0.5935], ["H", "2i", 0.0691, 0.3085, 0.0345], ["H", "2i", 0.1122, 0.6622, 0.1682], ["H", "2i", 0.2371, 0.8833, 0.5039], ["H", "2i", 0.3259, 0.7594, 0.7199], ["H", "2i", 0.321, 0.1294, 0.9147], ["H", "2i", 0.4197, 0.2794, 0.8319], ["H", "2i", 0.4556, 0.8704, 0.1438], ["H", "2i", 0.5166, 0.3224, 0.0454], ["O", "2i", 0.0371, 0.0109, 0.7917], ["O", "2i", 0.2989, 0.0279, 0.1408], ["O", "2i", 0.3637, 0.4412, 0.7652], ["N", "2i", 0.25, 0.1689, 0.4808], ["N", "2i", 0.4507, 0.2138, 0.9106], ["S", "2i", 0.1652, 0.1103, 0.2681]], "relaxed_in": "r²SCAN+rVV10", "starting_structure": "a measured one from the Crystallography Open Database"}, "ground_state": {"method": "r²SCAN+rVV10", "program": "dft", "energy_above_hull_meV_per_atom": 201, "band_gap_eV": 3.62, "magnetic_order": "none"}, "notes_on_the_results": {"notes": ["Spin–orbit coupling doesn't change the gap in r²SCAN on this structure, and so is taken not to change HSE06's.", "The remaining notes are on the crystal's structure and ground state.", "Its volume ends 5% smaller than in the measured structure from which it began. The calculation leaves out thermal and zero-point expansion."]}, "run_times": {"this_property": ["HSE06 single point with band energies (42 atoms, 18 k-points, bands at 8 k-points): 15 s on 16 vCPUs (AMD EPYC).", "r²SCAN single point, 2 runs (42 atoms): 14 s (36 k-points) and 18 s (120 k-points) on 16 vCPUs (Intel Xeon).", "r²SCAN single point with band energies, 2 runs (42 atoms, 36 k-points): 7 s (bands at 53 k-points) and 18 s (bands at 126 k-points) on 16 vCPUs.", "r²SCAN+SOC single point with band energies (42 atoms, 36 k-points, with a search for the band edges over many further k-points): 16 s on 16 vCPUs (AMD EPYC).", "Together these used 23 vCPU-minutes.", "Of these, the runs added for a study of the band edges with spin–orbit coupling (methods run: r²SCAN, r²SCAN+SOC) used 19 vCPU-minutes.", "A calculation may also rest on runs that weren't added for it."]}}